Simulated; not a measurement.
{"formula": "EuLu2Se3", "space_group": "P-3m1", "property": "band gap", "method": {"name": "HSE06, without phonons or spin–orbit coupling", "program": "dft", "known_error": "In our tests HSE06 left no gap in two magnets that are measured to have one of about 1 eV or more."}, "notes": ["The calculation keeps the crystal's symmetry, so it could miss a gap that needs orbitals or charges to order, or atoms to pair.", "The remaining notes are on the crystal's structure and ground state.", "r²SCAN puts Eu's filled 4f levels too high, which narrows the gap of a compound of divalent Eu or closes it, and its volume can be 5% too small.", "r²SCAN can choose the wrong magnetic order in a metal."], "caution": "The crystal's structure or ground state is in some doubt; see the notes after the results.", "structure": {"cell": {"a": 4.054, "c": 10.063}, "sites": [["Eu", "1a", 0, 0, 0], ["Lu", "2d", "1/3", "2/3", 0.3443], ["Se", "1b", 0, 0, 0.5], ["Se", "2d", "1/3", "2/3", 0.8128]], "relaxed_in": "r²SCAN", "starting_structure": "a calculated one from the Open Quantum Materials Database"}, "values": {"band_gap_eV": 0.0}, "ground_state": {"method": "r²SCAN", "program": "dft", "energy_above_hull_meV_per_atom": 18, "band_gap_eV": 0.0, "magnetic_order": "antiferromagnetic", "kind_of_order_is_decided_in_this_method": false}, "notes_on_the_results": {"notes": ["The remaining notes are on the crystal's structure and ground state.", "The magnetic order is undecided, since the lowest states are too close to rank with confidence."]}, "run_times": {"this_property": ["HSE06 single point with band energies, 2 runs (12 atoms, 98 k-points, bands at 8 k-points, spin-polarised): 2.3 to 2.4 min each on 32 vCPUs (Intel Xeon).", "PBEsol+U single point, 2 runs (12 atoms, 16 k-points, spin-polarised): 7 to 10 s each on 4 vCPUs (Intel Xeon).", "PBEsol+U search for the lowest filling of the orbitals (12 atoms, 16 k-points, spin-polarised, light settings): 23 s on 4 vCPUs (Intel Xeon).", "Together these used 2.5 vCPU-hours."]}}